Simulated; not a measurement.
{"formula": "LaP5", "space_group": "P2_1/m", "property": "Bader charges", "method": {"name": "r²SCAN, with Bader's analysis of the density", "program": "our DFT code", "known_error": "In our tests on over 100 crystals, our DFT code's and VASP's mean charges of an element differed by 0.01 e in the median, and by about 0.3 e at most, in perchlorates, where our DFT code's match a calculation with all the electrons."}, "notes": ["Sites are numbered by element in the order of the structure's list, and are given only where an element's atoms differ by 0.05 e or more.", "A Bader charge is not an oxidation state: in a salt it's usually smaller, and in an alloy it also counts how the atoms share the space.", "Our own script averages the atoms' charges, and gives any maximum of the density on a bond between two like atoms of a non-metal or metalloid to those atoms.", "The remaining notes are on the crystal's structure and ground state.", "A crystal with this formula and space group has been made, but this one began from another, predicted structure, and needn't have the same arrangement of atoms."], "caution": "The crystal's structure or ground state is in some doubt; see the notes after the results.", "structure": {"cell": {"a": 5.065, "b": 9.698, "c": 5.564, "beta": 103.58}, "sites": [["La", "2e", 0.0239, 0.25, 0.3619], ["P", "2e", 0.3001, 0.25, 0.9193], ["P", "4f", 0.2983, 0.5355, 0.3953], ["P", "4f", 0.3837, 0.589, 0.0445]], "relaxed_in": "r²SCAN", "starting_structure": "a calculated one from the Alexandria database"}, "values": {"mean_charges_e": {"La": 1.79, "P": -0.36}, "charges_of_unlike_sites_e": {"P1": -0.5, "P2": -0.47, "P3": -0.17}, "mean_basin_volumes_Å3": {"La": 22.0, "P": 22.2}}, "ground_state": {"method": "r²SCAN", "program": "our DFT code", "energy_above_hull_meV_per_atom": 0, "magnetic_order": "none"}, "notes_on_the_results": {"notes": ["The remaining notes are on the crystal's structure and ground state.", "In r²SCAN, a gap as narrow as this crystal's is often half the real one, or less."]}, "run_times": {"this_property": ["Our DFT code, r²SCAN single point with Bader charges (12 atoms, 144 k-points): 29 s on 4 vCPUs (AMD EPYC)."]}}